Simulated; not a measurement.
{"formula": "CuAuTeSe3", "space_group": "P2_1/m", "property": "Seebeck coefficient against doping and temperature", "of": {"carriers": "electrons"}, "method": {"name": "Boltzmann equation at a constant relaxation time, on HSE06's bands with spin–orbit coupling, as our own script fitted them to its levels and r²SCAN's", "program": "The DFT code and BoltzTraP2 26.3.1", "known_error": "In our tests on five undoped semimetals at 300 K, it had the wrong sign in two, and missed the measured coefficients by 8 to 79 μV/K, while it gave another, Fe₂VAl, a false gap of about 1 eV. In later tests with the DFT code on ScAs and WSi₂, whose bands overlap by over 1 eV, it had the right signs, and missed their small coefficients by up to 7 μV/K. In our tests on 16 doped crystals with gaps under 1 eV in r²SCAN, it missed 66 measured coefficients by 20 μV/K in the median, and nine in ten by under 70. Our checks add no k-points between the lines that a note describes, so a value can occasionally be off by several times what they show, above all where many bands cross near an edge, as in a supercell."}, "notes": ["The undoped values hang on the gap, and the coefficient above all on the assumption that electrons and holes have the same relaxation time. At 300 K they hold only for a perfect crystal, since a real one's defects can outnumber so few carriers.", "Each mass is that of one parabolic band with as many electrons and the same conductivity or Seebeck coefficient. Those are of the electrons alone, and count the undoped crystal's own among them.", "The values without an axis are for grains of all orientations side by side. In so low a symmetry the axes are the conductivity's principal ones, which are found anew at each doping and temperature.", "While one sign of carrier conducts, the coefficient depends on how the relaxation time changes with energy, and not on its length. The second set of values has scattering in proportion to the density of states, which in doped crystals missed measurements by more, nearly always falling short, and sometimes had the wrong sign.", "Doping only moves the Fermi level in the static crystal's bands, which is crude at 10²¹ per cm³. Phonon drag and polarons are left out, and whether the crystal can be so doped or so heated isn't calculated.", "The remaining notes are on the crystal's structure and ground state.", "The ground state's two gaps alone don't show whether spin–orbit coupling has inverted the bands.", "r²SCAN puts Cu's and Ag's filled d levels too high, so such a compound's gap is typically 0.6 to 1.1 eV too narrow, and can close."], "caution": "Some of these results are doubtful; see the notes after them.", "values": {"net_doping_per_cm3": [1e+18, 1e+19, 1e+20, 1e+21], "seebeck_coefficient_microvolt_per_K": {"300 K": [-398, -206, -63, null], "600 K": [-238, -284, -121, null], "900 K": [-78, -224, -169, -69]}, "seebeck_coefficient_with_scattering_by_density_of_states_microvolt_per_K": {"300 K": [-356, -168, -32, null], "600 K": [-267, -238, -73, null], "900 K": [-142, -210, -106, 21]}, "seebeck_coefficient_by_axis_microvolt_per_K": {"best conducting": {"300 K": [-395, -204, -61, null], "600 K": [-406, -286, -120, null], "900 K": [-277, -299, -168, -68]}, "second": {"300 K": [-401, -210, -61, null], "600 K": [-104, -279, -116, null], "900 K": [36, -151, -156, -95]}, "third": {"300 K": [-409, -218, -72, null], "600 K": [87, -285, -139, null], "900 K": [182, -52, -194, -42]}}, "conductivity_over_relaxation_time_1e18_per_ohm_m_s": {"300 K": [0.079, 0.78, 6.9, null], "600 K": [0.14, 0.73, 6.6, null], "900 K": [0.66, 0.95, 6.2, 40]}, "conductivity_over_relaxation_time_by_axis_1e18_per_ohm_m_s": {"best conducting": {"300 K": [0.16, 1.6, 13, null], "600 K": [0.23, 1.5, 13, null], "900 K": [0.94, 1.7, 12, 77]}, "second": {"300 K": [0.053, 0.53, 4.8, null], "600 K": [0.11, 0.51, 4.5, null], "900 K": [0.59, 0.72, 4.1, 22]}, "third": {"300 K": [0.021, 0.22, 2.3, null], "600 K": [0.07, 0.23, 2.3, null], "900 K": [0.46, 0.44, 2.3, 19]}}, "undoped_seebeck_coefficient_microvolt_per_K": {"300 K": -51, "600 K": -43, "900 K": -51}, "undoped_seebeck_coefficient_with_scattering_by_density_of_states_microvolt_per_K": {"300 K": -184, "600 K": -135, "900 K": -125}, "undoped_seebeck_coefficient_by_axis_microvolt_per_K": {"best conducting": {"300 K": -662, "600 K": -358, "900 K": -265}, "second": {"300 K": 249, "600 K": 102, "900 K": 61}, "third": {"300 K": 512, "600 K": 296, "900 K": 205}}, "undoped_conductivity_over_relaxation_time_1e18_per_ohm_m_s": {"300 K": 0.0012, "600 K": 0.11, "900 K": 0.65}, "undoped_conductivity_over_relaxation_time_by_axis_1e18_per_ohm_m_s": {"best conducting": {"300 K": 0.0014, "600 K": 0.14, "900 K": 0.88}, "second": {"300 K": 0.0013, "600 K": 0.11, "900 K": 0.6}, "third": {"300 K": 0.00087, "600 K": 0.084, "900 K": 0.48}}, "undoped_carriers_of_each_sign_per_cm3": {"300 K": 8100000000000000.0, "600 K": 8.6e+17, "900 K": 5.8e+18}, "fermi_level_above_the_conduction_band_bottom_eV": {"300 K": [-0.06, 0.01, 0.15, null], "600 K": [-0.15, -0.04, 0.13, null], "900 K": [-0.16, -0.1, 0.1, 0.48]}, "conductivity_mass_in_electron_masses": {"300 K": [0.36, 0.36, 0.41, null], "600 K": [0.39, 0.39, 0.43, null], "900 K": [0.42, 0.43, 0.46, 0.71]}, "seebeck_mass_in_electron_masses": {"300 K": [0.48, 0.47, 0.46, null], "600 K": [0.47, 0.47, 0.49, null], "900 K": [0.5, 0.5, 0.53, 0.78]}, "highest_power_factor_over_relaxation_time_1e10_W_per_m_K2_s": {"300 K": 3.7, "600 K": 10, "900 K": 20}, "doping_at_that_power_factor_per_cm3": {"300 K": 2e+19, "600 K": 6e+20, "900 K": 5e+20}, "seebeck_coefficient_at_that_power_factor_microvolt_per_K": {"300 K": -143, "600 K": -59, "900 K": -92}, "with_a_coefficient_of_at_least_100_microvolt_per_K": {"highest_power_factor_over_relaxation_time_1e10_W_per_m_K2_s": {"600 K": 9.6, "900 K": 20}, "doping_at_that_power_factor_per_cm3": {"600 K": 8e+19, "900 K": 4e+20}, "seebeck_coefficient_at_that_power_factor_microvolt_per_K": {"600 K": -132, "900 K": -100}}, "gap_of_these_bands_eV": 0.37}, "structure": {"cell": {"a": 4.752, "b": 7.524, "c": 8.282, "beta": 96.91}, "sites": [["Cu", "2e", 0.4282, 0.25, 0.3453], ["Au", "2a", 0, 0, 0], ["Te", "2e", 0.6301, 0.25, 0.069], ["Se", "2e", 0.5705, 0.25, 0.6304], ["Se", "4f", 0.106, 0.5036, 0.3043]], "relaxed_in": "r²SCAN", "starting_structure": "a calculated one, made by putting other elements into a structure from the Materials Project or the Crystallography Open Database and relaxing it with the learned potential PET-OMat"}, "ground_state": {"method": "r²SCAN", "program": "dft", "energy_above_hull_meV_per_atom": 45, "magnetic_order": "none"}, "notes_on_the_results": {"notes": ["The bands are r²SCAN's, corrected by a fit to HSE06's own levels at 39 k-points. Near the edges the fit misses a point that is left out of it by about 6 meV, on average.", "The bands have a gap of 0.37 eV, against a gap of 0.05 eV in r²SCAN with spin–orbit coupling. HSE06 was made self-consistent on a thin k-mesh, which can widen a narrow gap by about 0.05 eV.", "Within 0.3 eV of their bottom, the conduction bands have minima at Γ (one valley).", "The sums count the calculated bands' states within 1.2 eV of the band edges, with BoltzTraP2's limit on the Fermi function's argument (fd._FD_XMAX) set to 60. For the second set, our script finds the mean squared velocity at each energy in bins of 0.005 meV, on up to eight randomly shifted k-meshes.", "BoltzTraP2 interpolated the bands from 1,882 k-points that symmetry leaves distinct, and misses further points near the edges by about 1 meV. The crystal's lattice planes lie up to 8.2 Å apart, so each k-point near a band edge was put on a line of 16 across the zone, at right angles to those planes. As a check, the sums were repeated with lines of half as many, and with a Fourier series that is smoother from one line to the next, each time with other random shifts. That changes the given tables of Seebeck coefficients and conductivities by 2% or less, with a coefficient's size taken as at least 86 μV/K and at most 500.", "If the real crystal has a gap, even HSE06 may leave it too narrow or closed, since the structure was relaxed without one, which can move the bonds that set it.", "The undoped crystal's own electrons and holes change the coefficient by 10 μV/K or more up to 10¹⁸ per cm³ at 600 K and up to 10¹⁹ at 900 K, and the second set's often at heavier doping and lower temperature too. Those values hang on the gap, and on giving electrons and holes the same relaxation time.", "A null Seebeck coefficient at one doping is where the Fermi level would lie over 0.5 eV beyond the gap, which wasn't calculated.", "The highest power factor is sought among the dopings of 10¹⁷ to 10²¹ per cm³ that give the coefficient the carriers' own sign, and leave the Fermi level within 0.5 eV of the gap. At 600 and 900 K its coefficient is under 100 μV/K in size, so the carriers' own conduction of heat would leave a poor thermoelectric."]}, "run_times": {"this_property": ["r²SCAN+SOC single point with band energies, 8 runs (12 atoms, 168 k-points): from 38 s (bands at 77 k-points) to 2.2 min (bands at 64 k-points) on 16 vCPUs, summing to 11 min.", "Gaussian-process model of a hybrid's correction to the bands, 3 runs: 1 to 2 s each on 4 vCPUs (Intel Xeon), summing to 4 s.", "HSE06+SOC single point with band energies, 4 runs (12 atoms, 16 k-points, light settings): from 96 s (bands at 9 k-points) to 2.7 min (bands at 6 k-points) on 32 vCPUs (Intel Xeon), summing to 8.0 min.", "r²SCAN+SOC single point with band energies, 21 runs (12 atoms, 168 k-points): from 79 s (bands at 75 k-points) to 3.7 min (bands at 76 k-points) on 16 vCPUs (Intel Xeon), summing to 53 min.", "BoltzTraP2, band interpolation and Boltzmann transport, 3 runs (12 atoms, 7 bands): from 10 s (945 irreducible k-points) to 18 s (1,882 irreducible k-points) on 4 vCPUs (Intel Xeon), summing to 45 s.", "BoltzTraP2, band interpolation and search for valleys (12 atoms, 7 bands, 302 irreducible k-points): 3 s on 4 vCPUs (Intel Xeon).", "Together these used 21 vCPU-hours."]}}